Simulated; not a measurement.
{"formula": "Bi3AlS6", "space_group": "Cmc2_1", "property": "orbital make-up of the electronic states", "method": {"name": "r²SCAN+rVV10, with Löwdin's projections of the states", "program": "our DFT code", "known_error": "In our tests on 61 crystals, our DFT code and VASP agreed within 0.05 eV on a centre and 1 point on a share nine times in ten, but another choice of orbitals often changes a share by 10 to 60% of itself, and typically moves a centre by 0.1 eV, or by 0.3 for an early metal's d and 0.7 for a metal's p."}, "notes": ["Our DFT code projects the states on free atoms' orbitals, made orthogonal by Löwdin's method, and our own script averages over energy, so counts and shares are approximate.", "A shell's centre is the mean energy of the middle 80% of its filled states, over all its element's atoms, and its marks are the means around their 10% and 90% points. Its count includes its share of the bonds, so a formally empty shell has one too.", "Energies are from the valence-band top, and states are counted down to −17 eV. A shell may have gaps between its marks, so its centre is a mean and needn't be a level. Weight in a distant band can pull a mark far out, and the centre too.", "The shares of the highest filled and the lowest empty state are means over any states that are degenerate with them. Those within 0.3 eV can differ, since a flatter band nearby can outweigh that state.", "The rest of the states lies in shells that aren't named, such as most elements' outer s, or in no orbital, as between the atoms.", "These states are calculated without spin–orbit coupling, which would split Bi 6p.", "The remaining notes are on the crystal's structure and ground state.", "Without spin–orbit coupling, the gap in r²SCAN+rVV10 of a compound of Pb, Bi or Po can be far wider than the real one, as it is in PbTe and Bi₂Te₃.", "With spin–orbit coupling a gap in r²SCAN+rVV10 is usually too narrow, so it needn't be nearer the real one than the gap without."], "values": {"filled_shells": {"Bi 6s": {"electrons_per_atom": 2.0, "centre_eV": -9.7, "lower_mark_eV": -13.2, "upper_mark_eV": -2.7}, "Bi 6p": {"electrons_per_atom": 2.1, "centre_eV": null, "lower_mark_eV": null, "upper_mark_eV": -1.6}, "Al 3p": {"electrons_per_atom": 1.7, "centre_eV": null, "lower_mark_eV": null, "upper_mark_eV": -1.6}, "S 3p": {"electrons_per_atom": 4.7, "centre_eV": -2.1, "lower_mark_eV": -4.8, "upper_mark_eV": -0.4}}, "shares_within_0.3_eV_of_the_valence_band_top_percent": {"S 3p": 87, "Bi 6s": 8, "Bi 6p": 2, "Al 3p": 1, "the rest": 2}, "shares_within_0.3_eV_of_the_conduction_band_bottom_percent": {"Bi 6p": 64, "S 3p": 17, "Al 3p": 2, "the rest": 16}, "shares_of_the_highest_filled_state_percent": {"S 3p": 95, "Bi 6s": 2, "Bi 6p": 2, "the rest": 1}, "shares_of_the_lowest_empty_state_percent": {"Bi 6p": 66, "S 3p": 10, "Al 3p": 3, "Bi 6s": 1, "the rest": 21}}, "structure": {"cell": {"a": 10.965, "b": 13.591, "c": 6.534}, "sites": [["Bi", "4a", 0, 0.1032, 0], ["Bi", "8b", 0.1858, 0.396, 0.0675], ["Al", "4a", 0, 0.3018, 0.6145], ["S", "4a", 0, 0.2801, 0.2763], ["S", "4a", 0, 0.454, 0.7527], ["S", "8b", 0.1609, 0.027, 0.2866], ["S", "8b", 0.163, 0.2357, 0.7781]], "relaxed_in": "r²SCAN+rVV10", "starting_structure": "a calculated one from the Alexandria database"}, "ground_state": {"method": "r²SCAN+rVV10", "program": "our DFT code", "energy_above_hull_meV_per_atom": 36, "magnetic_order": "none"}, "notes_on_the_results": {"notes": ["Part of Bi 6p lies far down, among the s bands, which pull its lower mark down to −11.7 eV, and can pull its centre too, which comes out at −4.07 eV, so neither is given as a value.", "Part of Al 3p lies far down, among the s bands, which pull its lower mark down to −12.9 eV, and can pull its centre too, which comes out at −6.64 eV, so neither is given as a value."]}, "run_times": {"this_property": ["Our DFT code, r²SCAN+rVV10 single point with density of states (20 atoms, 36 k-points, 441-point k-mesh for the density of states): 60 s on 16 vCPUs (AMD EPYC)."]}}